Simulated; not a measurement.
{"formula": "SrNiTeO6", "space_group": "P312", "property": "second-order optical susceptibility", "method": {"name": "r²SCAN perturbation theory to third order, for the electrons at low frequency with the ions held, on the structure from r²SCAN+U (U = 2.4 eV on Ni)", "program": "The DFT code, with our own scripts for the figures over directions", "known_error": "In our tests on 17 crystals with gaps over 1.5 eV in r²SCAN, a main entry was typically 15% from the one measured with infrared light and at worst 3 times it, in NaNO₂, and small entries were far rougher."}, "notes": ["The response has local fields but no excitons, and keeps r²SCAN's own gap, which is about 1.8 eV on its k-mesh, though a mesh can miss the band edges.", "d is half of χ⁽²⁾, in Voigt's notation with x along a and z along c. Symmetry, and Kleinman's at low frequency, gives the entries that aren't listed, and all change sign in the inverted crystal.", "A powder's d is Kurtz and Perry's root mean square over orientations, which ignores phase matching. The largest d is a size, without its sign.", "Miller's ratio is the powder's d over the cube of the mean linear susceptibility.", "A direction in square brackets is a lattice vector's.", "The values leave out spin–orbit coupling.", "The remaining notes are on the crystal's structure and ground state.", "In a compound of low-spin Fe, Co or Ni without moments, the gap in r²SCAN+U can be too wide as well as too narrow."], "values": {"powder_d_pm_per_V": 9.49, "largest_d_with_pump_and_harmonic_polarised_alike_pm_per_V": 13.7, "light_polarised_for_that_d": "along [1 −1 0]", "d_pm_per_V": {"d22": 13.7}, "refractive_indices_for_light_polarised": {"across c": 2.342, "along c": 1.81}, "miller_ratio_pm_per_V": 0.18}, "structure": {"cell": {"a": 5.012, "c": 5.459}, "sites": [["Sr", "1a", 0, 0, 0], ["Ni", "1d", "1/3", "2/3", 0.5], ["Te", "1f", "2/3", "1/3", 0.5], ["O", "6l", 0.0079, 0.3811, 0.6956]], "relaxed_in": "r²SCAN+U (U = 2.4 eV on Ni)", "starting_structure": "a calculated one from the Alexandria database"}, "ground_state": {"method": "r²SCAN+U", "program": "dft", "energy_above_hull_meV_per_atom": 5, "magnetic_order": "none"}, "notes_on_the_results": {"notes": ["The third order and the refractive indices are calculated without the U, so their gap is usually narrower than the ground state's, and the electrons' response may be too large. With the U the electrons' mean linear susceptibility is 3.69, against 3.75 without it, which by Miller's rule would multiply χ⁽²⁾ by about 0.96. The tests that give the known error had no crystal that needs a U."]}, "run_times": {"this_property": ["r²SCAN DFPT Raman tensors and χ⁽²⁾ with their ground state (9 atoms, 5×5×5 k-mesh, further k-points of its own for the field's response): 39 s on 16 vCPUs (AMD EPYC)."]}}